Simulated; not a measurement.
{"material": "Im-3m Ta(110) on Fd-3m LiGa(111)", "family": "joints between two conductors", "design": {"substrate": "LiGa", "film": "Ta", "fit": 1}, "method": "One abrupt interface between two stoichiometric slabs in vacuum, at 0 K, with the film strained to the substrate. Each crystal was relaxed beforehand in r²SCAN+rVV10 in VASP. The learned potential PET-MAD ranked its faces and endings, and with D3 chose the arrangement, and but for a ferromagnet set the film's thinning and inner displacements and each slab's far face, which DFT holds as they are. r²SCAN+rVV10 in our DFT code (PAW, 480 eV, dipole correction) relaxed up to 6 Å on each side of the interface, and the same atoms of each slab alone, for up to three pairs of endings. The values are those of the pair with the highest work of separation less what its two cuts cost in the potential.", "check_against_measurements": {"summary": "The works were compared with published values for 30 pairs. The 6 pairs of solid elements, whose values rest on estimated surface energies, were 0.27 J/m² off (root mean square), but the 24 of a metal on a carbide, nitride or boride, mostly measured as liquid drops and then raised by 28% (the median by which the solid metals' calculated surface energies exceed their liquids' measured surface tensions), were 1.3 J/m² too high on average, and their differences hardly beat predicting none (1.15 against 1.26 J/m²). The work functions of 41 faces, nearly all of elements, were 0.31 eV off, and 0.11 eV too low on average. Works between other compounds, and the distance, are unchecked. About a fifth of the library was added after this comparison: most of its magnets, ordered alloys and semimetals, every crystal of over 24 atoms, and those with Pr, Nd or a noble gas.", "properties": {"work of separation": {"bar": "missed, with an error in a change of 1.18 J/m², against a bar of 0.45 and 1.44 for predicting no change", "least_change_taken_as_resolved": "1.45 J/m²"}, "contact potential": {"bar": "missed, with an error in a change of 0.41 eV, against a bar of 0.30 and 0.82 for predicting no change", "least_change_taken_as_resolved": "0.45 eV"}}}, "warnings": ["Nothing tests whether the two crystals would react, or whether this interface could be grown. Other faces, endings or oxygen contents can give very different values."], "caution": "Some of these results are doubtful; see the notes after them.", "substrate": {"formula": "LiGa", "space_group": "Fd-3m", "lattice_lengths_A": [6.139, 6.139, 6.139], "face": "(111)", "cells_in_the_ending": 1, "outer_planes_before_relaxing": "Li, Ga at 0.9 Å, Ga at 1.8 Å, Li at 2.7 Å", "bare_work_function_eV": 3.14}, "film": {"formula": "Ta", "space_group": "Im-3m", "lattice_lengths_A": [3.294, 3.294, 3.294], "face": "(110)", "cells_in_the_ending": 1, "outer_planes_before_relaxing": "Ta, Ta at 2.3 Å", "bare_work_function_eV": 4.95}, "fit": "13 cells of Ta(110) on 6 of LiGa(111), with [1-15] along [10-1], in 97.9 Å² and 161 atoms; the film is strained by +2.5% and −4.2% in the plane and +1.0% along its normal", "values": {"work_of_separation_J_per_m2": 2.33, "shortest_distance_across_A": 2.55, "contact_potential_eV": 1.82}, "standard_errors": {}, "definitions": {"work_of_separation_J_per_m2": "The energy to part the interface into two relaxed slabs, with the film still strained.", "shortest_distance_across_A": "The shortest distance between an atom of the substrate and one of the film.", "contact_potential_eV": "The film's work function less the substrate's, on the bare faces that join."}, "search": ["the learned potential PET-MAD, with D3's dispersion, relaxed 32 placings, and has a work of separation of 2.50 J/m² for this one", "LiGa ends, before relaxing and in one cell of its face, in Li, Ga at 0.9 Å, Ga at 1.8 Å, Li at 2.7 Å"], "other_endings": [], "bonding": "shortest distance across 2.55 Å (Ta–Li, the film's atom first); contacts within 1.17 times their covalent radii and 0.7 Å of both atoms' shortest: Ta–Li 21.4 per nm² at 2.55–3.41 Å, Ta–Ga 25.5 per nm² at 2.66–3.34 Å", "structure": {"cell_A": [[-8.682, 0.0, 0.0], [2.17, -11.278, 0.0], [0.0, 0.0, 38.4]], "symbols": "Li Ga Ga Li Li Ga Ga Li Li Ga Ga Li Li Ga Ga Li Li Ga Ga Li Li Ga Ga Li Li Ga Ga Li Li Ga Ga Li Li Ga Ga Li Li Ga Ga Li Li Ga Ga Li Li Ga Ga Li Li Ga Ga Li Li Ga Ga Li Li Ga Ga Li Li Ga Ga Li Li Ga Ga Li Li Ga Ga Li Li Ga Ga Li Li Ga Ga Li Li Ga Ga Li Li Ga Ga Li Li Ga Ga Li Li Ga Ga Li Ta Ta Ta Ta Ta Ta Ta Ta Ta Ta Ta Ta Ta Ta Ta Ta Ta Ta Ta Ta Ta Ta Ta Ta Ta Ta Ta Ta Ta Ta Ta Ta Ta Ta Ta Ta Ta Ta Ta Ta Ta Ta Ta Ta Ta Ta Ta Ta Ta Ta Ta Ta Ta Ta Ta Ta Ta Ta Ta Ta Ta Ta Ta Ta Ta", "substrate_atoms": 96, "positions_from_the_learned_potential_A": [[-4.34, -7.52, 6.83], [-2.17, -6.27, 7.87], [-4.34, -5.02, 8.58], [-4.34, -7.52, 9.56], [-2.18, -6.27, 10.51], [-4.34, -5.01, 11.39], [-4.34, -7.52, 12.28], [-2.17, -6.27, 13.16], [-4.34, -5.01, 14.05], [-4.34, -7.52, 14.94], [-2.22, -6.2, 15.79], [-4.33, -5.46, 17.31], [-4.19, -8.46, 17.82], [-2.07, -6.14, 18.62], [-3.4, -4.5, 19.98], [-1.96, -2.33, 19.89], [-6.51, -3.76, 6.83], [-4.34, -2.51, 7.87], [-6.51, -1.26, 8.58], [-6.51, -3.76, 9.56], [-4.35, -2.51, 10.51], [-6.51, -1.26, 11.39], [-6.51, -3.76, 12.28], [-4.34, -2.51, 13.16], [-6.51, -1.25, 14.05], [-6.51, -3.76, 14.94], [-4.26, -2.57, 15.78], [-6.45, -1.31, 16.54], [-6.38, -3.92, 17.72], [-4.11, -2.28, 18.26], [-6.15, -1.13, 19.05], [-3.98, -0.18, 19.98], [-0.0, -7.52, 6.83], [-6.51, -6.27, 7.87], [0.0, -5.02, 8.58], [-0.0, -7.52, 9.56], [-6.52, -6.27, 10.51], [-0.0, -5.01, 11.39], [0.0, -7.52, 12.28], [-6.51, -6.27, 13.16], [-0.0, -5.01, 14.05], [0.0, -7.52, 14.94], [-6.48, -6.22, 15.75], [-0.0, -5.2, 16.94], [-6.84, -6.81, 18.2], [-6.14, -5.59, 20.26], [0.24, -4.26, 19.95], [-5.54, -3.16, 20.16], [-2.17, -3.76, 6.83], [-0.0, -2.51, 7.87], [-2.17, -1.26, 8.58], [-2.17, -3.76, 9.56], [-0.0, -2.51, 10.51], [-2.17, -1.26, 11.39], [-2.17, -3.76, 12.28], [-0.0, -2.51, 13.16], [-2.17, -1.25, 14.05], [-2.17, -3.76, 14.94], [-0.03, -2.54, 15.74], [-1.96, -0.9, 17.4], [-2.11, -3.7, 17.56], [0.23, -2.37, 18.2], [0.82, -11.18, 20.33], [-8.03, -1.45, 20.34], [-2.17, -11.28, 6.83], [-0.0, -10.03, 7.87], [-2.17, -8.77, 8.58], [-4.34, -0.0, 9.56], [-0.0, -10.03, 10.51], [-2.17, -8.77, 11.39], [-2.17, -11.28, 12.28], [-0.0, -10.03, 13.16], [-2.17, -8.77, 14.05], [-2.17, -11.28, 14.94], [-0.07, -10.03, 15.8], [-1.3, -8.08, 17.2], [-2.44, -10.68, 17.58], [0.07, -9.65, 18.54], [-1.97, -8.63, 19.86], [-0.04, -6.96, 19.84], [2.17, -11.28, 6.83], [-4.34, -10.03, 7.87], [-6.51, -8.77, 8.58], [-0.0, -0.0, 9.56], [-4.35, -10.03, 10.51], [-6.51, -8.77, 11.39], [0.0, 0.0, 12.28], [-4.34, -10.03, 13.16], [-6.51, -8.77, 14.05], [0.0, 0.0, 14.94], [-4.35, -10.02, 15.75], [-6.67, -8.76, 16.61], [-5.97, -10.89, 18.11], [-4.34, -10.13, 20.13], [-6.59, -8.76, 19.92], [-4.11, -7.12, 19.97], [-6.94, -3.44, 31.57], [-5.35, -3.0, 29.34], [-6.94, -3.43, 26.97], [-5.35, -3.02, 24.6], [-7.01, -3.42, 22.36], [-4.6, -5.17, 31.57], [-3.01, -4.73, 29.34], [-4.6, -5.17, 26.97], [-3.0, -4.74, 24.59], [-4.6, -5.17, 22.34], [-6.27, -10.38, 31.57], [-4.68, -9.94, 29.34], [-6.27, -10.37, 26.97], [-4.68, -9.92, 24.6], [-6.2, -10.39, 22.27], [-6.11, -0.83, 31.57], [-4.52, -0.4, 29.34], [-6.1, -0.83, 26.97], [-4.55, -0.39, 24.64], [-6.03, -0.83, 22.19], [-3.77, -2.57, 31.57], [-2.18, -2.13, 29.34], [-3.76, -2.57, 26.97], [-2.21, -2.13, 24.64], [-3.75, -2.59, 22.27], [-1.43, -4.3, 31.57], [0.16, -3.87, 29.34], [-1.43, -4.3, 26.97], [0.14, -3.88, 24.6], [-1.45, -4.3, 22.2], [-5.44, -7.77, 31.57], [-3.85, -7.34, 29.34], [-5.43, -7.77, 26.97], [-3.83, -7.33, 24.58], [-5.47, -7.76, 22.27], [-3.1, -9.51, 31.57], [-1.51, -9.07, 29.34], [-3.1, -9.51, 26.97], [-1.48, -9.06, 24.6], [-3.02, -9.46, 22.32], [-0.76, -11.24, 31.57], [0.83, -10.81, 29.34], [-0.76, -11.24, 26.97], [0.85, -10.8, 24.63], [-0.8, -11.26, 22.48], [-0.6, -1.7, 31.57], [-7.69, -1.26, 29.34], [-0.59, -1.7, 26.97], [-7.66, -1.26, 24.61], [-0.68, -1.7, 22.46], [-2.27, -6.91, 31.57], [-0.68, -6.47, 29.34], [-2.26, -6.9, 26.97], [-0.69, -6.48, 24.57], [-2.21, -6.89, 22.17], [0.07, -8.64, 31.57], [-7.02, -8.2, 29.34], [0.08, -8.64, 26.97], [-7.02, -8.2, 24.55], [0.08, -8.7, 22.13], [0.91, -6.04, 31.57], [-6.19, -5.6, 29.34], [0.91, -6.04, 26.97], [-6.2, -5.62, 24.62], [0.85, -6.04, 22.32]], "relaxed_positions_A": [[-4.34, -7.52, 6.83], [-2.17, -6.27, 7.87], [-4.34, -5.02, 8.58], [-4.34, -7.52, 9.56], [-2.18, -6.27, 10.51], [-4.34, -5.01, 11.39], [-4.34, -7.52, 12.28], [-2.17, -6.27, 13.16], [-4.34, -5.01, 14.05], [-4.34, -7.52, 14.94], [-2.24, -6.23, 15.78], [-4.34, -5.35, 17.36], [-4.13, -8.34, 17.73], [-2.06, -6.13, 18.63], [-3.4, -4.52, 20.03], [-1.97, -2.31, 19.92], [-6.51, -3.76, 6.83], [-4.34, -2.51, 7.87], [-6.51, -1.26, 8.58], [-6.51, -3.76, 9.56], [-4.35, -2.51, 10.51], [-6.51, -1.26, 11.39], [-6.51, -3.76, 12.28], [-4.34, -2.51, 13.16], [-6.51, -1.25, 14.05], [-6.51, -3.76, 14.94], [-4.27, -2.58, 15.78], [-6.46, -1.31, 16.56], [-6.39, -3.87, 17.72], [-4.08, -2.23, 18.28], [-6.13, -1.1, 19.09], [-3.95, -0.12, 19.98], [-0.0, -7.52, 6.83], [-6.51, -6.27, 7.87], [0.0, -5.02, 8.58], [-0.0, -7.52, 9.56], [-6.52, -6.27, 10.51], [-0.0, -5.01, 11.39], [0.0, -7.52, 12.28], [-6.51, -6.27, 13.16], [0.0, -5.01, 14.05], [0.0, -7.52, 14.94], [-6.47, -6.23, 15.76], [-0.01, -5.19, 16.91], [-6.88, -6.77, 18.21], [-6.11, -5.63, 20.29], [0.21, -4.29, 19.97], [-5.56, -3.2, 20.15], [-2.17, -3.76, 6.83], [-0.0, -2.51, 7.87], [-2.17, -1.26, 8.58], [-2.17, -3.76, 9.56], [-0.0, -2.51, 10.51], [-2.17, -1.26, 11.39], [-2.17, -3.76, 12.28], [0.0, -2.51, 13.16], [-2.17, -1.25, 14.05], [-2.17, -3.76, 14.94], [-0.03, -2.54, 15.75], [-1.93, -0.87, 17.45], [-2.09, -3.66, 17.57], [0.23, -2.35, 18.23], [0.86, -11.16, 20.37], [-8.02, -1.44, 20.36], [-2.17, -11.28, 6.83], [-0.0, -10.03, 7.87], [-2.17, -8.77, 8.58], [-4.34, -0.0, 9.56], [-0.0, -10.03, 10.51], [-2.17, -8.77, 11.39], [-2.17, -11.28, 12.28], [0.0, -10.03, 13.16], [-2.17, -8.77, 14.05], [-2.17, -11.28, 14.94], [-0.06, -10.05, 15.79], [-1.25, -8.07, 17.21], [-2.42, -10.67, 17.57], [0.09, -9.61, 18.58], [-1.97, -8.62, 19.91], [-0.07, -6.95, 19.9], [2.17, -11.28, 6.83], [-4.34, -10.03, 7.87], [-6.51, -8.77, 8.58], [-0.0, -0.0, 9.56], [-4.35, -10.03, 10.51], [-6.51, -8.77, 11.39], [0.0, 0.0, 12.28], [-4.34, -10.03, 13.16], [-6.51, -8.77, 14.05], [0.0, 0.0, 14.94], [-4.36, -10.04, 15.76], [-6.67, -8.77, 16.6], [-5.96, -10.86, 18.15], [-4.35, -10.07, 20.19], [-6.63, -8.66, 20.04], [-4.08, -7.16, 20.01], [-6.93, -3.46, 31.67], [-5.34, -3.02, 29.44], [-6.93, -3.45, 27.06], [-5.35, -3.02, 24.68], [-6.99, -3.44, 22.42], [-4.59, -5.19, 31.67], [-3.0, -4.75, 29.44], [-4.59, -5.19, 27.06], [-3.0, -4.77, 24.71], [-4.57, -5.18, 22.42], [-6.26, -10.4, 31.67], [-4.67, -9.96, 29.44], [-6.26, -10.39, 27.06], [-4.66, -9.96, 24.71], [-6.18, -10.4, 22.35], [-6.1, -0.85, 31.67], [-4.51, -0.42, 29.44], [-6.09, -0.85, 27.06], [-4.52, -0.42, 24.72], [-6.03, -0.86, 22.26], [-3.76, -2.59, 31.67], [-2.17, -2.15, 29.44], [-3.76, -2.59, 27.06], [-2.19, -2.17, 24.71], [-3.76, -2.6, 22.32], [-1.42, -4.32, 31.67], [0.17, -3.89, 29.44], [-1.42, -4.32, 27.06], [0.16, -3.9, 24.69], [-1.45, -4.34, 22.28], [-5.43, -7.79, 31.67], [-3.84, -7.36, 29.44], [-5.42, -7.79, 27.06], [-3.82, -7.36, 24.67], [-5.42, -7.77, 22.37], [-3.09, -9.53, 31.67], [-1.5, -9.09, 29.44], [-3.09, -9.53, 27.06], [-1.48, -9.08, 24.68], [-3.0, -9.49, 22.41], [-0.75, -11.26, 31.67], [0.84, -10.83, 29.44], [-0.75, -11.26, 27.06], [0.85, -10.83, 24.71], [-0.78, -11.29, 22.53], [-0.59, -1.72, 31.67], [-7.68, -1.28, 29.44], [-0.58, -1.72, 27.06], [-7.66, -1.3, 24.68], [-0.67, -1.75, 22.52], [-2.26, -6.93, 31.67], [-0.67, -6.49, 29.44], [-2.25, -6.92, 27.06], [-0.67, -6.49, 24.67], [-2.2, -6.92, 22.26], [0.08, -8.66, 31.67], [-7.01, -8.22, 29.44], [0.08, -8.66, 27.06], [-7.01, -8.23, 24.66], [0.08, -8.72, 22.22], [0.92, -6.06, 31.67], [-6.18, -5.62, 29.44], [0.92, -6.06, 27.06], [-6.18, -5.63, 24.71], [0.88, -6.07, 22.37]], "largest_force_eV_per_A": 0.03}, "notes_on_the_results": {"warnings": ["The interface has rearranged, moving an atom of Li in LiGa by 2.0 Å. The work includes that, and another search could end elsewhere."]}, "run_times": ["structure search with the learned potential PET-MAD and D3 (161 atoms): 365 s on 16 vCPUs (AMD EPYC).", "r²SCAN+rVV10 relaxation of a slab in our DFT code, 3 runs (65 to 161 atoms): 65 to 298 s each on 16 vCPUs (AMD EPYC, Intel Xeon).", "r²SCAN+rVV10 single point of a slab in our DFT code (161 atoms): 313 s on 60 vCPUs (AMD EPYC).", "r²SCAN+rVV10 single point of a slab in our DFT code, 2 runs (65 to 96 atoms): 81 to 266 s each on 16 vCPUs (Intel Xeon)."]}